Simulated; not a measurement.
{"material": "amorphous SiO₂/largely crystalline HfO₂ with an oxide layer of 50% Tm and 50% Y", "family": "dipole layers between amorphous silica and largely crystalline hafnia", "design": {"dopant": "Y", "codopant": "Tm", "share": 50}, "added_cations_1e14_per_cm2": {"Tm": 3.63, "Y": 3.63}, "method": "Learned potentials made this structure. NEP89 quenched the two films, and PET-MAD relaxed them, and then, with every mass set to 25 u, melted the middle of the stack at 5000 K, held it at 3200 K for 4.5 ps, cooled it to 1400 K in 9 ps and then to 100 K, and relaxed it. r²SCAN in our DFT code at 500 eV (PAW, Γ point, dipole correction) then relaxed it for up to 12 steps, towards 0.12 eV/Å. Atoms tagged 0 stayed where the potentials put them, and those tagged 2 moved as one body. The undoped stacks' and crystalline oxides' values were calculated beforehand in our DFT code, with the same PAW files. A threshold shift is the vacuum step of a blank, which is the same stack with a layer of HfO₂, less this stack's. The learned potential is poor for open 4f shells, so it melted Lu in place of Tm, and only the DFT relaxation tells the two apart. There Tm is trivalent, with its 4f electrons held in the core, so their levels are left out of the gap.", "check_against_measurements": "This method missed its check: for six elements, differences between mean shifts were 0.32 V off, where 0.25 was allowed and predicting no change gives 0.44. That supports a large change's direction, and not its size. The other quantities are unchecked. No measured shift was compared for Tm. Measured with Y alone, in other stacks: −0.14 V for 0.1 nm of its oxide, and −0.22 V for 0.7 nm (Zheng et al., IEEE Transactions on Electron Devices, 2022).", "limits": "There is no silicon channel, gate metal or fixed charge, and the layer was put at the interface by hand. The potentials have no explicit long-range electrostatics. PET-MAD's energies favour large dipoles more than r²SCAN's do, so it probably exaggerates differences between layers. The slab's free faces can set its gap. The melt's height is fixed by an assumed volume for each oxide, which the added thickness mostly repeats.", "note": "This is one small glass. Its step scatters from glass to glass by 0.6 to 1.2 V, depending on the layer, so only the mean of many is a prediction. A state's shares are as our DFT code divides it among the atoms, and another division would give other shares.", "caution": "Some of these results are doubtful; see the notes after them.", "zero_of_the_shifts": "The blank only adds HfO₂ to HfO₂, which should shift nothing, yet its vacuum step lies 0.26 ± 0.05 V from that of the stack with no layer, for an unknown cause. So the zero of these shifts is unsure by about that much, and those from the blank were mostly more negative than the measured ones.", "threshold_shift_of_all_cells_V": {"mean": -0.305, "standard_error": 0.077, "cells": 127, "mean_from_the_stack_with_no_layer": -0.043}, "r2SCAN": {"vacuum_step_hafnia_less_silica_eV": -0.242, "slab_gap_eV": 4.262, "highest_filled_state_shares": {"O": 0.96, "Si": 0.0, "Hf": 0.04, "Y": 0.0, "Tm": 0.0}, "lowest_empty_state_shares": {"O": 0.65, "Si": 0.13, "Hf": 0.07, "Y": 0.1, "Tm": 0.04}, "threshold_shift_V": -1.097, "largest_force_left_eV_per_angstrom": 0.098, "dopants": {"Tm": {"effective_coordination_number": 5.15, "oxygen_bond_angstrom": 2.217, "share_of_its_oxygens_on_Si": 0.26, "share_of_its_oxygens_on_Hf": 0.84}, "Y": {"effective_coordination_number": 4.25, "oxygen_bond_angstrom": 2.219, "share_of_its_oxygens_on_Si": 0.44, "share_of_its_oxygens_on_Hf": 0.69}}, "Si_O_Si_bridges": 41, "oxygens_on_one_Si": 14, "O_O_bonds": 0}, "structure_from_the_learned_potentials": {"cell_angstrom": [10.5, 10.5, 30.0], "elements": "O Si O O O O Si O O O Si O O O Si O O Si O Si O Si O O O Si O Si Si O Si Si O O O O Si O O O O O Si O O O O O Si Si Si Si O O O O O O O O Si O O Si Si Si O O Si O Si O Hf O O O Hf Hf Hf O O O Hf Hf O O O Hf Hf O O Hf O O O O Hf O O Hf Hf Hf O O O O O O Hf O Hf O O O O O Hf O Hf Hf O Hf O Hf O O O O O O Hf O Hf O O O O O Hf Hf O O O O O Y O O O Y O Tm Tm O Y O O Tm O O Tm O O Y", "tags": "10101111011001011011101010001011110111000010000100101010010000010110110022222221112212211212111112211222112221112121212121212121221122121211121111111111111111111111", "positions_angstrom": [[8.266, 2.502, 14.454], [9.276, 6.598, 9.187], [1.274, 10.331, 10.77], [2.996, 5.014, 5.47], [6.639, 1.974, 11.438], [6.85, 7.866, 12.275], [1.155, 2.02, 12.966], [9.464, 9.134, 11.968], [1.563, 6.036, 7.201], [9.048, 6.282, 10.773], [10.314, 10.492, 11.533], [9.256, 2.443, 7.755], [2.486, 1.594, 9.195], [7.716, 9.918, 13.746], [8.118, 1.306, 7.644], [9.246, 0.975, 10.757], [3.648, 5.863, 12.178], [5.619, 5.34, 8.741], [3.968, 1.207, 11.023], [2.973, 10.428, 10.681], [2.834, 7.769, 18.052], [3.418, 9.474, 7.724], [4.666, 3.42, 12.166], [8.483, 7.932, 8.669], [9.09, 4.4, 12.539], [4.455, 5.193, 6.173], [5.246, 6.572, 5.811], [1.819, 4.564, 6.538], [7.773, 9.17, 12.322], [4.248, 5.209, 7.831], [5.087, 1.85, 12.0], [1.816, 2.955, 9.979], [0.398, 3.135, 13.871], [1.267, 2.561, 11.433], [0.328, 7.123, 9.134], [8.831, 6.773, 13.507], [1.481, 6.944, 17.456], [2.974, 4.065, 10.219], [0.644, 3.569, 9.042], [4.739, 2.2, 7.887], [10.146, 8.079, 6.76], [4.772, 8.794, 7.149], [8.042, 6.041, 14.764], [6.522, 4.073, 8.222], [7.016, 1.912, 6.61], [3.622, 9.763, 9.327], [6.17, 6.789, 8.269], [7.141, 10.0, 11.048], [5.922, 2.996, 7.131], [5.887, 7.631, 6.896], [7.608, 0.973, 10.597], [8.675, 8.676, 7.243], [5.146, 0.931, 13.332], [8.685, 10.321, 7.292], [0.118, 0.75, 12.937], [0.257, 4.085, 6.435], [2.465, 3.141, 7.059], [6.564, 5.501, 14.499], [2.119, 8.528, 7.578], [7.323, 1.287, 9.058], [10.026, 3.853, 7.888], [3.101, 0.407, 6.991], [5.366, 3.873, 5.871], [9.628, 5.946, 12.27], [0.922, 7.451, 7.64], [9.334, 3.58, 13.921], [0.641, 6.242, 12.691], [9.201, 5.213, 8.288], [4.101, 4.624, 11.255], [5.286, 5.325, 10.318], [3.167, 1.871, 7.739], [7.318, 8.254, 6.406], [9.685, 2.399, 23.0], [8.33, 9.403, 24.46], [3.08, 5.898, 24.47], [8.33, 5.898, 24.462], [9.698, 5.898, 22.993], [7.029, 4.146, 24.099], [9.698, 9.4, 22.992], [9.568, 5.784, 20.842], [6.811, 9.079, 17.067], [1.567, 6.963, 20.314], [1.783, 7.648, 24.1], [7.035, 7.649, 24.092], [4.281, 0.424, 18.459], [8.272, 0.663, 22.51], [5.88, 2.401, 24.528], [8.421, 3.364, 16.781], [10.215, 7.546, 20.022], [3.022, 4.141, 22.519], [9.069, 4.74, 15.122], [1.775, 0.651, 24.107], [8.329, 7.144, 15.915], [5.522, 2.784, 15.731], [4.302, 5.912, 20.745], [4.409, 9.378, 20.888], [3.361, 0.66, 20.261], [0.628, 2.399, 24.53], [5.551, 4.146, 22.715], [5.268, 4.854, 15.96], [4.236, 1.86, 17.027], [4.446, 5.899, 22.998], [0.302, 4.146, 22.717], [5.89, 5.904, 24.52], [5.454, 7.84, 19.057], [9.775, 9.349, 20.848], [3.034, 7.651, 22.516], [5.55, 0.653, 22.716], [4.434, 2.4, 23.007], [10.149, 0.532, 18.366], [4.877, 4.105, 19.993], [8.173, 7.536, 19.232], [5.891, 9.397, 24.522], [4.412, 2.382, 20.838], [5.561, 7.65, 22.704], [7.507, 1.561, 16.984], [7.028, 0.652, 24.099], [9.372, 3.845, 18.518], [4.445, 9.4, 23.0], [3.326, 10.166, 14.091], [3.071, 2.402, 24.488], [7.065, 7.054, 17.609], [8.272, 4.14, 22.511], [8.686, 4.054, 20.387], [0.638, 5.902, 24.524], [5.266, 6.79, 16.682], [3.079, 9.402, 24.472], [4.468, 3.684, 18.082], [0.302, 0.653, 22.716], [3.021, 0.662, 22.521], [8.186, 10.384, 17.796], [6.79, 4.14, 19.964], [1.777, 4.146, 24.106], [8.322, 2.401, 24.479], [1.559, 9.807, 14.973], [0.312, 7.65, 22.707], [7.461, 10.428, 19.576], [8.285, 7.651, 22.506], [0.237, 0.629, 20.236], [3.355, 7.646, 20.181], [1.772, 1.945, 19.735], [0.638, 9.396, 24.523], [9.663, 2.353, 20.865], [10.267, 2.677, 16.476], [1.576, 5.373, 17.808], [6.823, 8.72, 20.554], [7.179, 4.978, 17.164], [3.818, 8.128, 14.079], [1.853, 9.86, 20.161], [2.414, 6.292, 14.102], [2.517, 1.501, 13.585], [6.732, 1.014, 14.798], [4.614, 8.826, 17.253], [4.474, 0.094, 15.767], [10.075, 8.442, 14.884], [2.32, 2.022, 16.886], [0.164, 7.679, 18.094], [0.625, 0.735, 16.352], [1.233, 7.141, 15.82], [9.432, 9.963, 16.117], [1.063, 3.409, 18.075], [3.379, 9.479, 11.965], [3.523, 4.915, 15.184], [4.78, 7.754, 12.158]]}, "structure_after_r2SCAN": {"cell_angstrom": [10.5, 10.5, 30.0], "elements": "O Si O O O O Si O O O Si O O O Si O O Si O Si O Si O O O Si O Si Si O Si Si O O O O Si O O O O O Si O O O O O Si Si Si Si O O O O O O O O Si O O Si Si Si O O Si O Si O Hf O O O Hf Hf Hf O O O Hf Hf O O O Hf Hf O O Hf O O O O Hf O O Hf Hf Hf O O O O O O Hf O Hf O O O O O Hf O Hf Hf O Hf O Hf O O O O O O Hf O Hf O O O O O Hf Hf O O O O O Y O O O Y O Tm Tm O Y O O Tm O O Tm O O Y", "tags": "10101111011001011011101010001011110111000010000100101010010000010110110022222221112212211212111112211222112221112121212121212121221122121211121111111111111111111111", "positions_angstrom": [[8.3, 2.323, 14.353], [9.276, 6.598, 9.187], [1.318, 10.269, 10.763], [2.996, 5.014, 5.47], [6.676, 1.886, 11.448], [6.913, 7.723, 12.094], [1.166, 1.922, 12.927], [9.505, 9.03, 11.85], [1.563, 6.036, 7.201], [9.043, 6.213, 10.743], [10.336, 10.411, 11.482], [9.256, 2.443, 7.755], [2.486, 1.594, 9.195], [7.753, 9.729, 13.634], [8.118, 1.306, 7.644], [9.276, 0.902, 10.707], [3.662, 5.782, 12.165], [5.619, 5.34, 8.741], [3.99, 1.135, 11.02], [3.008, 10.352, 10.711], [2.815, 7.612, 17.91], [3.418, 9.474, 7.724], [4.702, 3.342, 12.135], [8.483, 7.932, 8.669], [9.118, 4.25, 12.457], [4.455, 5.193, 6.173], [5.246, 6.572, 5.811], [1.819, 4.564, 6.538], [7.815, 9.036, 12.187], [4.248, 5.209, 7.831], [5.121, 1.767, 11.997], [1.814, 2.934, 9.972], [0.426, 3.035, 13.84], [1.259, 2.508, 11.41], [0.328, 7.123, 9.134], [8.841, 6.62, 13.433], [1.452, 6.809, 17.33], [2.985, 4.031, 10.207], [0.644, 3.569, 9.042], [4.739, 2.2, 7.887], [10.146, 8.079, 6.76], [4.772, 8.794, 7.149], [8.046, 5.881, 14.68], [6.522, 4.073, 8.222], [7.016, 1.912, 6.61], [3.622, 9.763, 9.327], [6.17, 6.789, 8.269], [7.174, 9.917, 10.955], [5.922, 2.996, 7.131], [5.887, 7.631, 6.896], [7.634, 0.91, 10.578], [8.675, 8.676, 7.243], [5.185, 0.825, 13.303], [8.685, 10.321, 7.292], [0.113, 0.664, 12.892], [0.257, 4.085, 6.435], [2.465, 3.141, 7.059], [6.575, 5.344, 14.366], [2.119, 8.528, 7.578], [7.323, 1.287, 9.058], [10.026, 3.853, 7.888], [3.101, 0.407, 6.991], [5.366, 3.873, 5.871], [9.642, 5.801, 12.208], [0.922, 7.451, 7.64], [9.345, 3.431, 13.846], [0.66, 6.094, 12.597], [9.201, 5.213, 8.288], [4.126, 4.55, 11.243], [5.296, 5.285, 10.313], [3.167, 1.871, 7.739], [7.318, 8.254, 6.406], [9.675, 2.178, 22.858], [8.32, 9.182, 24.319], [3.069, 5.678, 24.328], [8.32, 5.677, 24.32], [9.688, 5.677, 22.851], [7.018, 3.925, 23.958], [9.688, 9.179, 22.85], [9.554, 5.561, 20.706], [6.805, 8.913, 16.928], [1.553, 6.721, 20.144], [1.773, 7.427, 23.958], [7.025, 7.428, 23.95], [4.269, 0.208, 18.326], [8.261, 0.442, 22.368], [5.87, 2.18, 24.386], [8.445, 3.199, 16.715], [10.197, 7.332, 19.906], [3.012, 3.92, 22.377], [9.066, 4.581, 15.044], [1.765, 0.43, 23.966], [8.32, 6.988, 15.824], [5.565, 2.609, 15.668], [4.295, 5.712, 20.611], [4.432, 9.164, 20.754], [3.386, 0.435, 20.136], [0.617, 2.178, 24.388], [5.54, 3.926, 22.574], [5.282, 4.675, 15.827], [4.246, 1.685, 16.946], [4.435, 5.678, 22.856], [0.292, 3.925, 22.575], [5.88, 5.683, 24.378], [5.462, 7.633, 18.905], [9.779, 9.142, 20.713], [3.024, 7.43, 22.374], [5.539, 0.432, 22.574], [4.423, 2.179, 22.865], [10.144, 0.304, 18.281], [4.874, 3.897, 19.905], [8.17, 7.354, 19.116], [5.881, 9.176, 24.38], [4.429, 2.154, 20.708], [5.55, 7.43, 22.562], [7.543, 1.39, 16.932], [7.018, 0.431, 23.957], [9.403, 3.696, 18.413], [4.435, 9.18, 22.858], [3.331, 10.046, 14.046], [3.061, 2.181, 24.346], [7.04, 6.874, 17.512], [8.262, 3.919, 22.369], [8.678, 3.83, 20.269], [0.628, 5.682, 24.382], [5.266, 6.598, 16.542], [3.069, 9.181, 24.33], [4.422, 3.493, 18.011], [0.291, 0.432, 22.575], [3.01, 0.442, 22.379], [8.184, 10.186, 17.726], [6.787, 3.928, 19.813], [1.767, 3.925, 23.964], [8.312, 2.18, 24.337], [1.559, 9.672, 14.877], [0.302, 7.429, 22.565], [7.384, 10.224, 19.465], [8.275, 7.43, 22.364], [0.265, 0.41, 20.139], [3.321, 7.45, 20.051], [1.793, 1.704, 19.608], [0.627, 9.175, 24.381], [9.672, 2.132, 20.723], [10.29, 2.518, 16.401], [1.562, 5.23, 17.629], [6.797, 8.506, 20.452], [7.181, 4.811, 17.043], [3.849, 8.017, 14.1], [1.882, 9.616, 20.074], [2.391, 6.151, 14.052], [2.533, 1.381, 13.508], [6.791, 0.811, 14.773], [4.61, 8.641, 17.09], [4.51, -0.051, 15.678], [10.019, 8.308, 14.786], [2.338, 1.85, 16.771], [0.141, 7.534, 17.982], [0.615, 0.57, 16.28], [1.194, 7.031, 15.702], [9.379, 9.851, 15.978], [1.107, 3.257, 17.982], [3.424, 9.361, 11.95], [3.542, 4.755, 15.044], [4.838, 7.626, 12.209]]}, "notes_on_the_results": {"known_limit": "Where our DFT code holds a lanthanide's 4f shell in the core, it uses pslibrary's PAW files with an added f projector. That projector was set by agreement with VASP, so a repeat in VASP isn't wholly independent. "}, "run_times": ["melt and quench of 2 cells with the learned potential PET-MAD, 64 runs (164 atoms): 2,358 to 5,002 s each on 4 vCPUs (AMD EPYC, Intel Xeon).", "r²SCAN relaxation in our DFT code, 128 runs (164 atoms): 153 to 1,364 s each on 16 vCPUs (AMD EPYC, Intel Xeon).", "HSE06 single point in our DFT code, 4 runs (164 atoms): 832 to 1,126 s each on 16 vCPUs (AMD EPYC, Intel Xeon)."]}